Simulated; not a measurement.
{"formula": "ScZr4As5", "space_group": "Immm", "property": "relaxed structure and formation energy", "method": {"name": "r²SCAN", "program": "dft", "known_error": "On compounds other than oxides and halides in our tests, it missed measured formation enthalpies by 0.06 eV per atom and volumes by 1.6% on average. Its competing phases and elements may have used any of our builds. Put on one zero, their energies agreed within 0.13 meV per atom in nine of ten, but about one magnetic run in fifty ended in another state."}, "notes": ["A learned potential took the relaxation's first steps, and DFT finished it. No distortion of lower symmetry was looked for, except any that an order of spins or orbitals brings, so the crystal may be unstable against one.", "The hull is built from a list of measured and predicted phases of these elements, in the same method. Most of those were relaxed by a learned potential and then loosely by DFT, which in a few left the potential's cell as it was.", "In our tests the cohesive energies of 22 transition metals missed by 0.4 eV per atom on average, and a compound carries its elements' errors in proportion.", "The states at the Fermi level are averaged over about 0.1 eV.", "A label such as Zr1 counts that element's sites, in the structure's order.", "The formation energy is relative to hcp Sc (ferromagnetic in r²SCAN, unlike the real metal; the moments lower that metal by about 40 meV per Sc atom), ω-Zr (lower in r²SCAN than its usual form) and black As (not its usual form).", "Our list of phases has no other structure of this formula, so none was compared."], "values": {"formation_energy_eV_per_atom": -1.344, "energy_above_hull_meV_per_atom": 42, "cohesive_energy_eV_per_atom": 5.46, "band_gap_eV": 0.0, "states_at_fermi_level_per_eV_per_atom": 0.46, "unenhanced_sommerfeld_coefficient_mJ_per_K2_per_mol_of_atoms": 1.08, "density_g_per_cm3": 6.41, "volume_Å3_per_atom": 20.34, "magnetic_order": "none", "dimensions_of_bonding": 3, "is_polar": false, "nearest_neighbours_Å": {"Zr–As": 2.71, "Sc–As": 2.72}, "neighbours": {"Sc": "6 As (4 at 2.72 and 2 at 2.73 Å) [ScAs₆ octahedron]", "Zr1": "6 As (2 at 2.71, 2 at 2.73 and 2 at 2.76 Å) [ZrAs₆ octahedron]", "Zr2": "6 As (2 at 2.71, 2 at 2.73 and 2 at 2.75 Å) [ZrAs₆ octahedron]", "As1": "2 Sc at 2.73 Å and 4 Zr at 2.75 Å", "As2": "2 Sc at 2.72 Å and 4 Zr (2 at 2.73 and 2 at 2.76 Å)", "As3": "6 Zr (4 at 2.71 and 2 at 2.73 Å)"}, "shortest_distances_of_other_pairs_Å": {"Zr–Zr": 3.81, "Sc–Sc": 3.86, "Sc–Zr": 3.87}, "lowest_mixture_of_other_formulas": [{"formula": "ZrAs", "space_group": "P6_3/mmc", "share_of_atoms": 0.76, "formation_energy_eV_per_atom": -1.332, "structure_is_from": "the Materials Project"}, {"formula": "Sc5ZrAs6", "space_group": "C2/m", "share_of_atoms": 0.24, "formation_energy_eV_per_atom": -1.56, "structure_is_from": "Alexandria"}], "energy_above_that_mixture_meV_per_atom": 42}, "structure": {"cell": {"a": 3.865, "b": 5.45, "c": 19.308}, "sites": [["Sc", "2a", 0, 0, 0], ["Zr", "4i", 0, 0, 0.2013], ["Zr", "4i", 0, 0, 0.3987], ["As", "2d", 0.5, 0, 0.5], ["As", "4j", 0.5, 0, 0.0993], ["As", "4j", 0.5, 0, 0.3]], "relaxed_in": "r²SCAN", "before_relaxation": {"source": "a calculated one from the Alexandria database", "space_group": "Immm", "cell": {"a": 3.869, "b": 5.474, "c": 19.389}, "sites": [["Sc", "2a", 0, 0, 0], ["Zr", "4i", 0, 0, 0.2005], ["Zr", "4i", 0, 0, 0.3988], ["As", "2d", 0.5, 0, 0.5], ["As", "4j", 0.5, 0, 0.0988], ["As", "4j", 0.5, 0, 0.2997]]}}, "notes_on_the_results": {"notes": ["Through its 6 As, Sc shares edges with 2 Sc and 10 Zr, and corners with 2 Sc (Sc–As–Sc 180°) and 4 Zr. Through its 6 As, Zr1 shares edges with 1 Sc and 11 Zr, and corners with 2 Sc and 4 Zr (Zr–As–Zr 179 to 180°). Through its 6 As, Zr2 shares edges with 4 Sc and 8 Zr, and corners with 6 Zr (Zr–As–Zr 178 to 180°).", "No lower state came from starting with parallel spins."]}, "run_times": {"relaxation_and_ground_state": ["The learned potential PET-MAD, first guess at the structure, which DFT may not use (10 atoms): 11 s on 4 vCPUs (AMD EPYC).", "r²SCAN single point, 5 runs (10 atoms): from 11 s (48 k-points, spin-polarised) to 23 s (480 k-points) on 4 vCPUs (AMD EPYC), summing to 81 s.", "r²SCAN relaxation, 2 runs (10 atoms): 11 s (240 k-points, 5 steps) and 11 s (480 k-points, 3 steps) on 16 vCPUs (AMD EPYC).", "r²SCAN single point with band energies (10 atoms, 200 k-points, bands at 216 k-points): 11 s on 16 vCPUs (AMD EPYC).", "Together these used 15 vCPU-minutes."]}}